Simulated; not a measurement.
{"formula": "La3Ti3O8Se2", "space_group": "P2_1/m", "property": "band gap", "method": {"name": "HSE06, without phonons or spin–orbit coupling", "program": "dft", "known_error": "In our tests on seven magnetic oxides of Ti or V, HSE06's gap was 0.9 to 2.2 eV wider than the measured one."}, "notes": ["Whether the gap is direct is judged in the zone of the magnetic cell, which is twice as large as the crystal's primitive cell and folds its bands.", "HSE06 can hold up moments and open a false gap in a compound that is really a metal, as many with one d electron or a mixed valence are.", "The remaining notes are on the crystal's structure and ground state.", "r²SCAN+U can choose the wrong magnetic order, or give one to a crystal that really has none.", "A U can give moments to a compound with one d electron that really has none, as it does the metal SrVO₃, and VO₂, whose ions really pair."], "values": {"band_gap_eV": 1.75, "gap_type": "indirect, but nearly direct", "least_direct_gap_eV": 1.76, "sizes_of_the_largest_moments_within_atomic_spheres_μB": {"Ti": 0.65}}, "structure": {"cell": {"a": 9.955, "b": 3.976, "c": 13.831, "beta": 110.99}, "sites": [["La", "2e", 0.1142, 0.25, 0.1648], ["La", "2e", 0.1819, 0.25, 0.591], ["La", "2e", 0.3293, 0.25, 0.917], ["Ti", "2e", 0.4526, 0.25, 0.4056], ["Ti", "2e", 0.5488, 0.25, 0.2305], ["Ti", "2e", 0.7818, 0.25, 0.5992], ["O", "2e", 0.2524, 0.25, 0.422], ["O", "2e", 0.3795, 0.25, 0.2512], ["O", "2e", 0.4063, 0.25, 0.7652], ["O", "2e", 0.5276, 0.25, 0.087], ["O", "2e", 0.5705, 0.25, 0.5646], ["O", "2e", 0.64, 0.25, 0.383], ["O", "2e", 0.8565, 0.25, 0.7374], ["O", "2e", 0.9108, 0.25, 0.5311], ["Se", "2e", 0.8211, 0.25, 0.9806], ["Se", "2e", 0.8633, 0.25, 0.2528]], "relaxed_in": "r²SCAN+U (U = 1.4 eV on Ti)", "starting_structure": "a guess, made by putting other elements into another crystal's structure, and relaxing or resizing it with learned potentials"}, "ground_state": {"method": "r²SCAN+U", "program": "dft", "energy_above_hull_meV_per_atom": 0, "band_gap_eV": 1.02, "magnetic_order": "antiferromagnetic"}, "run_times": {"this_property": ["HSE06 single point with band energies (64 atoms, 8 k-points, bands at 1 k-point, spin-polarised): 2.4 min on 32 vCPUs (AMD EPYC)."]}}